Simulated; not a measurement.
{"formula": "KVCl5", "space_group": "Imm2", "property": "effective masses", "method": {"name": "r²SCAN+U+rVV10 without spin–orbit coupling or phonons, as the bare bands' conductivity masses, averaged over each edge's carriers at 300 K", "program": "The DFT code and BoltzTraP2 26.3.1"}, "notes": ["A carrier's mass is the harmonic mean over directions.", "The distance to the next band is the least at one k-point, among the states within 0.1 eV of the edge.", "A density-of-states mass is that of one band with both spins which would hold as many carriers.", "The moments are held in their order, which a real crystal may have lost at 300 K. Another order, even of nearly the same energy, can halve or double a heavy mass.", "Values are capped at 50 mₑ. A heavier mass is only rough, and the interpolation's noise can make it far too light.", "These masses can depend strongly on the U, and with the same U two codes differed by a quarter in one of our tests. Real carriers in such a crystal may hop as small polarons, which are left out.", "Coordinates of k are in the reciprocal axes of the conventional cell.", "The remaining notes are on the crystal's structure and ground state.", "In our tests on five chlorides and bromides, the gap in r²SCAN with a U was up to 1.5 eV too narrow.", "r²SCAN+U+rVV10 can choose the wrong magnetic order, or give one to a crystal that really has none.", "A U can give moments to a compound with one d electron that really has none, as it does the metal SrVO₃, and VO₂, whose ions really pair."], "caution": "Some of these results are doubtful; see the notes after them.", "values": {"electron_mass_mₑ": 13, "electron_masses_by_direction_mₑ": {"along a": 6.4, "along b": 18, "along c": "over 50"}, "electron_density_of_states_mass_mₑ": 12, "effective_density_of_conduction_states_at_300_K_per_cm3": 9.8e+20, "conduction_bottom_at": "near k = (0.29, 0, 0)", "distance_to_the_next_conduction_band_of_its_spin_eV": 0.16, "distance_to_the_conduction_bottom_of_the_other_spin_eV": 0.76, "hole_mass_mₑ": 9.4, "hole_masses_by_direction_mₑ": {"along a": 3.6, "along b": 42, "along c": 44}, "hole_density_of_states_mass_mₑ": 8.0, "effective_density_of_valence_states_at_300_K_per_cm3": 5.6e+20, "valence_top_at": "zone-boundary point k = (0, 1, 0)", "distance_to_the_next_valence_band_of_its_spin_eV": 0.31, "distance_to_the_valence_top_of_the_other_spin_eV": 0.39}, "structure": {"cell": {"a": 7.829, "b": 10.049, "c": 5.694}, "sites": [["K", "2a", 0, 0, 0], ["V", "2b", 0, 0.5, 0.0041], ["Cl", "2b", 0, 0.5, 0.6214], ["Cl", "4c", 0.2056, 0, 0.5098], ["Cl", "4d", 0, 0.2977, 0.1547]], "relaxed_in": "r²SCAN+U+rVV10 (U = 1 eV on V)", "starting_structure": "a calculated one from the Alexandria database"}, "ground_state": {"method": "r²SCAN+U+rVV10", "program": "dft", "energy_above_hull_meV_per_atom": 96, "magnetic_order": "ferromagnetic", "kind_of_order_is_decided_in_this_method": false}, "notes_on_the_results": {"notes": ["Electrons, whose edge lies at a point near k = (0.29, 0, 0): 6.44 mₑ along a, 18.5 along b and 60 along c, with a harmonic mean of 13.3. Their density-of-states mass, that of one band with both spins which would hold as many carriers as all their valleys do, is 11.5 mₑ. At the edge's own wavevector, the next band of its spin lies 0.56 eV higher. Among the states within 0.1 eV of the edge, that vertical distance falls to about 0.16 eV. The other spin's edge lies about 0.76 eV higher.", "HSE06 puts the valence top at Γ, so the holes' masses may differ from these.", "The gap of these bands, 1.29 eV, is well under HSE06's, 2.71, but HSE06 can overstate the gaps of such compounds, so either may be the nearer.", "The remaining notes are on the crystal's structure and ground state.", "The crystal's relaxation moved far from the starting structure.", "The magnetic order is undecided, since the lowest states are too close to rank with confidence.", "The gap depends on the order: in r²SCAN+U+rVV10 and on the same k-points, another state, with opposed spins and no net moment, has a gap that is 0.06 eV wider."], "on_the_method": {"known_error": "We have no test on magnets or on bands as narrow as its electrons' and holes', whose masses depend strongly on the functional and the U, and whose real carriers often hop as small polarons."}}, "run_times": {"this_property": ["r²SCAN+U+rVV10 single point with band energies, 4 runs (7 atoms, 192 k-points, spin-polarised): from 17 s (bands at 54 k-points) to 46 s (bands at 320 k-points) on 16 vCPUs (Intel Xeon), summing to 2.1 min.", "r²SCAN+U+rVV10 single point with band energies (7 atoms, 192 k-points, bands at 1 k-point, spin-polarised): 40 s on 4 vCPUs (Intel Xeon).", "BoltzTraP2, band interpolation and Boltzmann transport (7 atoms, 5 bands, 298 irreducible k-points): 5 s on 4 vCPUs (AMD EPYC).", "Together these used 37 vCPU-minutes."]}}